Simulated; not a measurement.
{"formula": "AlSb", "space_group": "F-43m", "property": "a dopant's or impurity's charge states, levels and formation energy", "of": {"defect": "I on Sb's site"}, "series": ["Guests on Sb's site in AlSb (F-43m)", "I on Sb's site in different crystals"], "results": {"r²SCAN+rVV10": {"method": {"name": "r²SCAN+rVV10 supercell at one k-point, searched from several starting structures in PBEsol, corrected for its size, and set against HSE06's band edges, with the energies of the states that are stable or nearly so from a larger supercell of 128 atoms at four k-points", "program": "VASP 6.6.1 for the supercells and the alignment of the band edges, and our DFT code for the host's permittivities, gap in HSE06 and competing phases, with our own scripts for the search, the relaxations and the size correction", "known_error": "As it's run here, against 16 measured levels of s and p elements on a site (12 in Si or Ge), this method was 0.09 eV off on average, or 7% of the gap (34% at worst), where guessing mid-gap is 31% off. That passed our mark. It gave no value for 2 more. The tests of the method as it's run here weren't blind: the calculation, and our rules for which values count, were refined after results on those cases had been seen, though nothing was fitted to them. Formation energies were checked only for 8 interstitial 3d metals in Si, and were 0.43 eV (16%) from measured ones on average, and mostly too low.", "formation_energies": "They are VASP's, all lowered by 0.05 eV, which is our DFT code's difference from it on single points at a charge of +2, each with its own elements. That is because VASP's PAW files here are lighter."}, "values": {"host_band_gap_in_HSE06_eV": 1.76, "stable_charges": [2, 0], "further_charges_may_be_stable": true, "transition_levels": [{"charges": "+2/0", "above_valence_band_eV": 1.21, "below_conduction_band_eV": 0.55}], "formation_energy_with_fermi_level_at_valence_band_top_eV": {"+2": 0.51, "+1": 1.74, "0": 2.93, "-1": 4.76, "-2": 6.56, "-3": 8.88}, "formation_energy_with_fermi_level_in_mid_gap_eV": 2.26, "growth_for_these_energies": {"favours_the_defect": "most", "chemical_potentials_from_elements_at_0_K_eV": {"I": -1.06, "Sb": -0.48}, "in_equilibrium_with": ["elemental Al", "I₂ gas at 1000 K and 1 bar"]}, "capture_of_a_carrier": {"check_of_the_relaxation_energy": {"method": "r²SCAN+rVV10 in VASP, on its own structures, corrected for each cell's size", "in_the_first_supercell_at_one_k_point_eV": 0.23, "in_128_atoms_with_four_k_points_eV": 0.22}, "charge_before": 0, "captures": "hole", "zero_phonon_line_eV": 1.19, "relaxation_energy_eV": 0.23, "mean_phonon_energy_meV": null, "huang_rhys_factor": null, "classical_barrier_to_nonradiative_capture_eV": null, "emission_peak_if_radiative_eV": 0.95}}, "bader_charges": {"method": "Bader's partition of r²SCAN+rVV10's density in our DFT code, on VASP's structures and spins, in units of e. They are usually much smaller than formal charges.", "by_the_cell's_charge": {"+2": {"guest": -0.79, "atom_that_it_replaces": -1.84, "nearest_neighbours": [{"element": "Al", "count": 4, "mean_charge": 1.8, "in_the_perfect_crystal": 1.84}]}, "0": {"guest": -0.8, "atom_that_it_replaces": -1.84, "nearest_neighbours": [{"element": "Al", "count": 3, "mean_charge": 1.8, "in_the_perfect_crystal": 1.84}]}}}, "second_code": {"method": "Our DFT code repeated the stable states in r²SCAN+rVV10 as single points on VASP's structures and spins, with its own PAW files and its own energies of the elements. It then searched each for a lower electronic state, with the spin free and the atoms held. The structures, the band edges, any change in a larger supercell and any hydrogen-like estimate are taken from the first calculation, so those aren't checked.", "levels_above_valence_band": {"(+2/0)": {"VASP_eV": 1.21, "dft_eV": 1.24, "difference_as_percent_of_the_gap": 1.7}}, "formation_energy_from_the_elements_in_mid_gap": {"VASP_eV": 1.73, "dft_eV": 1.68, "difference_as_percent": -2.8}, "search_by_charge": {"+2": "It found no state more than 0.05 eV lower.", "0": "It found no state more than 0.05 eV lower."}}, "g0w0": {"method": "Our DFT code ran G₀W₀ from r²SCAN, without spin–orbit coupling, on the host's own cell, with a k-mesh of 4×4×4, and on the defect's closed shells, with the supercell's 54 sites and one k-point. A closed shell's quasiparticle gives the level with the atoms held, and our own code corrects that for the cell's size, taking its charge as a point. VASP's energy of the relaxation that follows is added where an electron leaves, and subtracted where one arrives. A level that takes several electrons at once is the mean of its steps. These levels weren't converged in the cell's size or checked against measurements, and a d or f level can depend strongly on the functional from which G₀W₀ starts.", "host's_gap_eV": 1.95, "levels": {"(+2/0)": {"r²SCAN+rVV10's_level_as_percent_of_HSE06's_gap": 69, "G₀W₀'s_level_above_its_valence_band_eV": 1.26, "as_percent_of_its_gap": 65, "steps": [{"from_charge": 2, "to_charge": 1, "G₀W₀'s_level_with_the_atoms_held_eV": 1.38, "r²SCAN+rVV10's_relaxation_energy_eV": 0.07, "change_in_a_larger_supercell_eV": 0.06}, {"from_charge": 0, "to_charge": 1, "G₀W₀'s_level_with_the_atoms_held_eV": 0.86, "r²SCAN+rVV10's_relaxation_energy_eV": 0.23, "change_in_a_larger_supercell_eV": 0.06}]}}}}, "HSE06": {"method": {"name": "HSE06 supercell at one k-point, with the atoms relaxed from where r²SCAN+rVV10 left them after a search in PBEsol, and corrected for its size, with r²SCAN+rVV10's changes of energy in a larger supercell of 128 atoms at four k-points", "program": "Our DFT code, after the semilocal runs in VASP 6.6.1, with our own scripts for the search, the relaxations and the size correction", "known_error": "As it's run here, against 18 measured levels of s and p elements on a site (13 in Si or Ge), this method was 0.08 eV off on average, or 9% of the gap (36% at worst), and mostly too high, where guessing mid-gap is 32% off. That passed our mark. The tests of the method as it's run here weren't blind: the calculation, and our rules for which values count, were refined after results on those cases had been seen, though nothing was fitted to them."}, "values": {"host_band_gap_eV": 1.76, "stable_charges": [2, 0, -2], "further_charges_may_be_stable": true, "transition_levels": [{"charges": "+2/0", "above_valence_band_eV": 1.19, "below_conduction_band_eV": 0.56}, {"charges": "0/-2", "above_valence_band_eV": 1.75, "below_conduction_band_eV": 0.0}]}}, "DD-RSH-CAM": {"method": {"name": "DD-RSH-CAM supercell at one k-point, with the atoms relaxed from where r²SCAN+rVV10 left them after a search in PBEsol, and corrected for its size, with r²SCAN+rVV10's changes of energy in a larger supercell of 128 atoms at four k-points", "program": "Our DFT code, after the semilocal runs in VASP 6.6.1, with our own scripts for the search, the relaxations and the size correction", "known_error": "As it's run here, against 16 measured levels of s and p elements on a site (13 in Si or Ge), this method was 0.10 eV off on average, or 10% of the gap (42% at worst), and mostly too high, where guessing mid-gap is 31% off. That passed our mark. It gave no value for 2 more. The tests of the method as it's run here weren't blind: the calculation, and our rules for which values count, were refined after results on those cases had been seen, though nothing was fitted to them."}, "values": {"host_band_gap_eV": 1.79, "stable_charges": [2, 0, -2], "further_charges_may_be_stable": true, "transition_levels": [{"charges": "+2/0", "above_valence_band_eV": 1.19, "below_conduction_band_eV": 0.61}, {"charges": "0/-2", "above_valence_band_eV": 1.76, "below_conduction_band_eV": 0.03}]}}}, "formation_energy_from_the_elements_in_mid_gap": {"about": "The guest comes from its element at 0 K, and any atom that it replaces returns to its own, so no compound limits their chemical potentials. The Fermi level is in the middle of HSE06's gap, and each method has its own lowest charge there. The elements have r²SCAN's structures and magnetic orders in each method, but for weak moments and moves worth under 0.05 eV, and any change that r²SCAN found in a larger supercell is added in each. Unless it's noted otherwise, the r²SCAN and rev-vdW-DF2 values are VASP's, shifted by our DFT code's difference from it on single points in r²SCAN. The HSE06 value comes from the same code and supercells as its levels, with no dispersion forces. The rev-vdW-DF2 value comes from single points in VASP on r²SCAN's structures and spins, at each charge within 0.5 eV of the lowest in r²SCAN. HSE06's and rev-vdW-DF2's formation energies haven't been checked against measurements.", "r²SCAN+rVV10": {"program": "VASP, shifted towards our DFT code", "charge": 2, "energy_eV": 1.68}, "HSE06": {"program": "our DFT code", "charge": 2, "energy_eV": 1.83, "by_charge_with_fermi_level_at_valence_band_top_eV": {"+2": 0.07, "0": 2.46, "−2": 5.96}}, "rev-vdW-DF2": {"program": "VASP, shifted towards our DFT code", "charge": 2, "energy_eV": 1.56}, "agreement": {"on_the_sign": "they agree", "spread_as_percent_of_the_mean_size": 16}}, "explaining_quantities": {"about": "These are for the first supercell, and the charges that came out stable, except those whose energy is only an estimate. Each functional relaxes from the last one's structure, and stops once it's predicted to gain under 8 meV more (16 in r²SCAN, after its first step), so distances may be a few hundredths of an Å off its own minimum, or still the last one's. One k-point can split bonds that should be equal, by as much as 6% for a soft centre in a narrow gap, and so a splitting of that size doesn't show a real distortion. A guest's move off its site may be false too. Orbitals are Kohn–Sham ones at the supercell's one k-point, which misses the band edges, and count from that functional's own valence-band top with no correction for the cell's charge, so they aren't transition levels. The nearest atoms needn't all be bonded.", "host_band_edges_on_r²SCAN+rVV10's_structure_with_the_mean_potentials_aligned": {"r²SCAN+rVV10": {"valence_band_top_eV": 0.0, "conduction_band_bottom_eV": 1.42}, "HSE06": {"valence_band_top_eV": -0.26, "conduction_band_bottom_eV": 1.49}}, "host_static_permittivity_in_r²SCAN_principal_values": [11.5, 11.5, 11.5], "r²SCAN+rVV10": {"moments_and_shares": "within VASP's atomic spheres", "nearest_atoms_of_the_replaced_atom_Å": {"Al": [2.67, 2.67, 2.67, 2.67]}, "by_charge": {"+2": {"no_atom_moved_in_this_functional": true, "nearest_atoms_Å": {"Al": [2.9, 2.94, 2.98, 3.01]}, "guest_off_its_site_Å": 0.05, "largest_move_of_a_host_atom_Å": 0.32, "the_cell's_moment_μB": 0, "highest_filled_orbital": {"eV": -0.23, "percent_on_the_guest": 1}, "lowest_empty_orbital": {"eV": 1.33, "percent_on_the_guest": 17}}, "0": {"nearest_atoms_Å": {"Al": [2.87, 2.87, 2.88], "Sb": [4.14]}, "guest_off_its_site_Å": 0.14, "largest_move_of_a_host_atom_Å": 1.86, "the_cell's_moment_μB": 0, "highest_filled_orbital": {"eV": 0.67, "percent_on_the_guest": 2}, "lowest_empty_orbital": {"eV": 1.54, "percent_on_the_guest": 19}}}}, "HSE06": {"moments_and_shares": "Hirshfeld's and Voronoi's, in our DFT code", "nearest_atoms_of_the_replaced_atom_Å": {"Al": [2.67, 2.67, 2.67, 2.67]}, "by_charge": {"+2": {"no_atom_moved_in_this_functional": true, "nearest_atoms_Å": {"Al": [2.9, 2.94, 2.98, 3.01]}, "guest_off_its_site_Å": 0.05, "largest_move_of_a_host_atom_Å": 0.32, "the_cell's_moment_μB": 0, "highest_filled_orbital": {"eV": -0.28, "percent_on_the_guest": 1}, "lowest_empty_orbital": {"eV": 1.7, "percent_on_the_guest": 9}}, "0": {"nearest_atoms_Å": {"Al": [2.86, 2.87, 2.88], "Sb": [4.18]}, "guest_off_its_site_Å": 0.1, "largest_move_of_a_host_atom_Å": 1.83, "the_cell's_moment_μB": 0, "highest_filled_orbital": {"eV": 0.77, "percent_on_the_guest": 1}, "lowest_empty_orbital": {"eV": 1.89, "percent_on_the_guest": 10}}, "-2": {"nearest_atoms_Å": {"Al": [2.62, 2.72, 3.19], "Sb": [3.37]}, "guest_off_its_site_Å": 1.57, "largest_move_of_a_host_atom_Å": 1.44, "the_cell's_moment_μB": 0, "highest_filled_orbital": {"eV": 0.35, "percent_on_the_guest": 4}, "lowest_empty_orbital": {"eV": 2.01, "percent_on_the_guest": 4}}}}, "DD-RSH-CAM": {"moments_and_shares": "Hirshfeld's and Voronoi's, in our DFT code", "nearest_atoms_of_the_replaced_atom_Å": {"Al": [2.67, 2.67, 2.67, 2.67]}, "by_charge": {"+2": {"no_atom_moved_in_this_functional": true, "nearest_atoms_Å": {"Al": [2.9, 2.94, 2.98, 3.01]}, "guest_off_its_site_Å": 0.05, "largest_move_of_a_host_atom_Å": 0.32, "the_cell's_moment_μB": 0, "highest_filled_orbital": {"percent_on_the_guest": 1}, "lowest_empty_orbital": {"eV": 1.74, "percent_on_the_guest": 8}}, "0": {"nearest_atoms_Å": {"Al": [2.86, 2.86, 2.87], "Sb": [4.16]}, "guest_off_its_site_Å": 0.12, "largest_move_of_a_host_atom_Å": 1.84, "the_cell's_moment_μB": 0, "highest_filled_orbital": {"eV": 0.72, "percent_on_the_guest": 1}, "lowest_empty_orbital": {"eV": 1.93, "percent_on_the_guest": 10}}, "-2": {"nearest_atoms_Å": {"Al": [2.62, 2.72, 3.15], "Sb": [3.36]}, "guest_off_its_site_Å": 1.55, "largest_move_of_a_host_atom_Å": 1.44, "the_cell's_moment_μB": 0, "highest_filled_orbital": {"eV": 0.34, "percent_on_the_guest": 4}, "lowest_empty_orbital": {"eV": 2.05, "percent_on_the_guest": 4}}}}}, "structure": {"host": {"relaxed_in": "r²SCAN+rVV10", "relaxed_by": "our DFT code", "cell": {"a": 6.158}, "sites": [["Al", "4a", 0, 0, 0], ["Sb", "4c", 0.25, 0.25, 0.25]], "starting_structure": "a measured one from the Crystallography Open Database"}, "defect_in_r²SCAN+rVV10": {"supercell_vectors_Å": [[9.237, 0.0, -9.237], [0.0, 9.237, -9.237], [9.237, 9.237, 0.0]], "the_16_nearest_atoms_from_the_guest_by_charge_Å": {"+2": [["Al", -1.69, -1.64, -1.69], ["Al", 1.72, -1.64, 1.72], ["Al", 1.7, 1.77, -1.69], ["Al", -1.7, 1.78, 1.73], ["Sb", -3.09, -3.05, 0.05], ["Sb", 0.04, -3.05, -3.09], ["Sb", 3.1, -3.05, -0.02], ["Sb", -0.03, -3.05, 3.11], ["Sb", 3.1, 0.02, -3.08], ["Sb", -3.1, 0.1, -3.09], ["Sb", -3.09, 0.02, 3.11], ["Sb", 3.11, 0.11, 3.12], ["Sb", -0.04, 3.15, -3.09], ["Sb", -3.1, 3.15, -0.04], ["Sb", 3.11, 3.15, 0.07], ["Sb", 0.07, 3.15, 3.12]], "0": [["Al", 1.72, -1.51, 1.72], ["Al", -1.55, 1.73, 1.69], ["Al", 1.69, 1.73, -1.56], ["Sb", -2.93, 0.13, -2.92], ["Sb", 0.12, -2.96, -3.02], ["Sb", -3.02, -2.96, 0.12], ["Sb", 3.14, -2.99, 0.05], ["Sb", 0.04, -2.99, 3.14], ["Sb", -3.02, 0.09, 3.15], ["Sb", 3.15, 0.08, -3.03], ["Al", -2.52, -2.55, -2.52], ["Sb", -3.03, 3.17, 0.04], ["Sb", 0.04, 3.18, -3.04], ["Sb", 3.13, 3.14, 0.12], ["Sb", 0.12, 3.14, 3.14], ["Sb", 3.21, 0.07, 3.22]]}}}, "notes": {"on all the methods": ["Charges from +2 to −4 were calculated, in a supercell of 54 atoms whose images lie 13.1 Å apart. There, at one mean-value k-point, away from Γ, VASP relaxed 102 defect structures with PBEsol, and then, with r²SCAN+rVV10, the best at each charge that the defect held. A relaxation stops, often at its first step in the second functional, once it is predicted to gain under 4 meV more in the first or 8 meV in the second (16 after its first step), and that gain is counted. One that runs out of steps may have up to 50 meV left. The size correction (after Kumagai and Oba) uses a static permittivity of 11.5. Of the structures in PBEsol, 56 began from random distortions, at charges of +2, +1, 0, −1, −2 and −3, and three of these came to no usable end. Where PBEsol left other forms near the best there, the lowest few were relaxed in r²SCAN+rVV10 too. Last, eleven in PBEsol began from the best structure of a nearby charge. That stage, with its finds carried to nearby charges, lowered the first supercell's own state by 0.25 eV at −2. Since the first supercell's size can decide between close structures, two more of them, at charges of +1 and 0, were relaxed in r²SCAN+rVV10 in a larger one too. No clearly lower state came of that.", "Only the nearest neighbours are listed, so longer bonds may be left out.", "Every value leaves out spin–orbit coupling, which in r²SCAN+rVV10 narrows the host's gap by 0.21 eV (14%).", "The host was relaxed with its symmetry kept. On a coarser k-mesh that both codes took, VASP's gap with the supercell's PAW files differs from our DFT code's in HSE06 by +0.052 eV (+3.0%), and in DD-RSH-CAM by +0.204 eV (+11.4%). The conduction-band bottom is set by our DFT code's gap, so depths below it from VASP's cells would change by as much against VASP's own.", "DD-RSH-CAM's share of exact exchange comes from the electronic permittivity in r²SCAN, and wasn't made self-consistent. Fitted to the screening in the random-phase approximation on r²SCAN's bands, its inverse range is 1.14 Å⁻¹.", "The search can still miss a lower structure. In 91 settled defects of a random sample, twelve further random starting structures at each charge that they held lowered the least energy at some Fermi level by over 0.1 eV in 11, in r²SCAN's first supercell. The median of those falls was 0.4 eV (17% of the gap), and the largest 1.9 eV. Counting unstable charges too, 27 of 424 states fell by over 0.1 eV. This record's values include no such further random structures.", "At a charge of −2, the stage with random starts replaced the search's earlier state, for a gain of under 0.5 eV. That earlier state didn't go on to any larger supercell or hybrid, where it could be the lower. ", "To scale any error here, 0.1 eV is 5.7% of this crystal's gap in HSE06. The tests and other runs of ours that the methods' notes cite mostly used earlier builds of the programs."], "on r²SCAN+rVV10": ["Aligned by the mean electrostatic potential, HSE06's valence-band top lies 0.26 eV below r²SCAN+rVV10's, and its conduction-band bottom 0.07 eV above r²SCAN+rVV10's, whose gap is 1.42 eV with the supercell's settings. Unless it is said below, a deep level stays put while those edges move, so its depth changes by that edge's shift.", "With r²SCAN+rVV10, VASP also relaxed the states that are stable or nearly so in a larger supercell, of 128 atoms whose images lie 17.4 Å apart, and corrected them likewise. That changed their energies by −0.01 eV at +2, +0.05 eV at +1, +0.11 eV at 0, +0.13 eV at −1 and +0.38 eV at −2. In that cell they and the perfect crystal were last relaxed with four k-points in place of one, which by itself changed their energies by up to 0.18 eV. The results include those changes, while the structures and the relaxation that follows a capture are the first cell's. Any other charge takes the change of the nearest one that was repeated. Counting from the valence-band top, the first cell alone gave (+2/0) at 1.15 eV; (0/−2) at 1.68 eV.", "The level (+2/0) takes more than one electron at once, but there the charge +1 lies 0.02 eV higher, so near that a negative U isn't shown. No negative state was found to be stable in the gap (though the crossing (0/−1) lies only 0.08 eV inside the conduction band).", "At a charge of +2, it has 4 Al at 2.90 to 3.01 Å, where Sb had 4 Al at 2.67 Å. At a charge of 0, it has 3 Al at 2.87 Å, where Sb had 4 Al at 2.67 Å (of which 1 Al is now 4.39 Å away), and one Al atom has moved 1.9 Å away from the defect's site.", "At a charge of −2 it or the atoms near it can rearrange, but the best such structure that was found misses being stable by 0.12 eV where it comes nearest: it has 3 Al at 2.64 to 3.00 Å, where Sb had 4 Al at 2.67 Å (of which 1 Al is now 3.47 Å away), and lies 1.4 Å off the site, and one Al atom has moved 1.4 Å off its site.", "At a charge of 0 the defect can capture a hole from the valence-band top, which frees 1.19 eV. The atoms then rearrange, by 8.8 amu^½ Å in mass-weighted distance, and give 0.23 eV to phonons, so the emission peaks at 0.95 eV. An atom moves by 1.5 Å or more, even to the nearest copy of the final structure. Any error in HSE06's gap passes into these energies. This capture is at the level (+1/0), 1.19 eV above the valence-band top and 0.57 eV below the conduction-band bottom. That isn't among the levels above, since the state at a charge of +1 misses being stable by 0.02 eV where it comes nearest. In that state, with one unpaired electron and 63% of the atoms' spin on two Al and one I, it has 4 Al at 2.89 to 2.96 Å, where Sb had 4 Al at 2.67 Å. One pair of parabolas doesn't describe so long a move, so the phonons' energy, the Huang–Rhys factor and the barrier can't be trusted. In our tests of an earlier version of this method in GaN, emission peaks were 0.15 to 0.9 eV too low, or 4 to 26% of its gap.", "These further numbers aren't settled. At a charge of +1 the search for a trapped electron found one that is bound by 0.66 eV, but only 18% of it lies on its leading atom. The distortion that traps the electron costs 0.10 eV, so that its light would peak at 1.00 eV.", "With the Fermi level at the valence-band top, the formation energy is 11.26 eV at a charge of −4. By these runs that charge is never stable, and in a larger cell the defect may not keep it.", "I₂ is taken as no richer than at 1000 K and 1 bar, and all else is at 0 K.", "The chemical potentials rest on energies at 0 K in r²SCAN+rVV10, by our DFT code, of the elements, the host and any competing phases, each relaxed within its symmetry and searched for lower magnetic states in small cells. Those phases were picked from lists of known and predicted crystals by earlier calculations and learned potentials' estimates, so one may have been missed. Unmeasured cells that seem to be only the host with a little of the guest weren't counted."], "on HSE06": ["Our DFT code then relaxed the perfect cell and eight of the defect's structures in HSE06, on the same lattice but without dispersion forces. The perfect cell's atoms hardly moved. The valence-band top is the perfect cell's highest level, moved by HSE06's step from its k-point to the true top, and the gap of 1.8 eV is HSE06's by our DFT code.", "At each structure's end our DFT code searched for a lower electronic state, with the net spin free. The atoms were held in that search, so it can miss a state that is lower only once they have moved. For the states that count it found none more than 0.03 eV lower.", "With r²SCAN+rVV10, VASP also relaxed the states that are stable or nearly so in a larger supercell, of 128 atoms whose images lie 17.4 Å apart, and corrected them likewise. That changed their energies by −0.01 eV at +2, +0.05 eV at +1, +0.11 eV at 0, +0.13 eV at −1 and +0.38 eV at −2. In that cell they and the perfect crystal were last relaxed with four k-points in place of one, which by itself changed their energies by up to 0.18 eV. HSE06 wasn't run in that cell, and its energies at those charges are given the same changes. Any other charge takes the change of the nearest one that was repeated.", "As the Fermi level rises through the gap, the defect's charge goes from +2 to 0, then −2. (+2/0) lies 1.19 eV above the valence-band top and 0.56 eV below the conduction-band bottom. It takes more than one electron at once, but there the charge +1 lies 0.06 eV higher, so near that a negative U isn't shown. (0/−2) lies 1.75 eV above the valence-band top and 0.00 eV below the conduction-band bottom. It takes more than one electron at once, but there the charge −1 lies 0.09 eV higher, so near that a negative U isn't shown.", "Counting from the valence-band top, the study from r²SCAN+rVV10's energies, in the same gap, has (+2/0) at 1.21 eV.", "At a charge of +2, it has 4 Al at 2.90 to 3.01 Å, where Sb had 4 Al at 2.67 Å. At a charge of 0, it has 3 Al at 2.87 Å, where Sb had 4 Al at 2.67 Å (of which 1 Al is now 4.40 Å away), and one Al atom has moved 1.8 Å away from the defect's site. At a charge of −2, it has 2 Al at 2.62 to 2.72 Å, where Sb had 4 Al at 2.67 Å (of which 2 Al are now 3.19 to 3.48 Å away), and lies 1.6 Å off the site, and one Al atom has moved 1.4 Å off its site.", "The defect's own relaxation in HSE06 gained 0.00 eV at +2, 0.00 eV at +1, 0.01 eV at 0, 0.01 eV at −1, 0.06 eV at −2, 0.01 eV at −3 and 0.02 eV at −4.", "The following capture's numbers are only for information, and aren't settled, since one of its two states isn't counted as stable. At a charge of 0 the defect can capture a hole from the valence-band top, which frees 1.14 eV. The atoms then rearrange, by 8.6 amu^½ Å in mass-weighted distance, and give 0.27 eV to phonons, so the emission peaks at 0.87 eV. An atom moves by 1.5 Å or more, even to the nearest copy of the final structure. By the forces that set off that motion, the phonons' mean energy is 25 meV, and so the Huang–Rhys factor is 11. That makes the band 0.19 eV wide at half its height in the cold, and 0.29 eV at 300 K. The two states' parabolas cross 0.71 eV up, which is the classical barrier to capture without light. Any error in HSE06's gap passes into these energies. This capture is at the level (+1/0), 1.14 eV above the valence-band top and 0.62 eV below the conduction-band bottom. That isn't among the levels above, since the state at a charge of +1 misses being stable by 0.06 eV where it comes nearest. In that state, with one unpaired electron and 43% of the atoms' spin on two Al and one I, it has 4 Al at 2.89 to 2.96 Å, where Sb had 4 Al at 2.67 Å.", "That near the conduction-band bottom, and at so high a charge, (0/−2) may not lie in the gap at all, given the error of the correction for the cell's size."], "on DD-RSH-CAM": ["Our DFT code then relaxed the perfect cell and eight of the defect's structures in DD-RSH-CAM, on the same lattice but without dispersion forces. The perfect cell's atoms hardly moved. The valence-band top is the perfect cell's highest level, moved by DD-RSH-CAM's step from its k-point to the true top, and the gap of 1.8 eV is DD-RSH-CAM's by our DFT code. DD-RSH-CAM's share of exact exchange falls from 100% at short range to 10% at long range, which is the inverse of the crystal's electronic permittivity, and is half way between at 0.4 Å.", "At each structure's end our DFT code searched for a lower electronic state, with the net spin free. The atoms were held in that search, so it can miss a state that is lower only once they have moved. For the states that count it found none more than 0.03 eV lower.", "With r²SCAN+rVV10, VASP also relaxed the states that are stable or nearly so in a larger supercell, of 128 atoms whose images lie 17.4 Å apart, and corrected them likewise. That changed their energies by −0.01 eV at +2, +0.05 eV at +1, +0.11 eV at 0, +0.13 eV at −1 and +0.38 eV at −2. In that cell they and the perfect crystal were last relaxed with four k-points in place of one, which by itself changed their energies by up to 0.18 eV. DD-RSH-CAM wasn't run in that cell, and its energies at those charges are given the same changes. Any other charge takes the change of the nearest one that was repeated.", "As the Fermi level rises through the gap, the defect's charge goes from +2 to 0, then −2. (+2/0) lies 1.19 eV above the valence-band top and 0.61 eV below the conduction-band bottom. It takes more than one electron at once, but there the charge +1 lies 0.05 eV higher, so near that a negative U isn't shown. (0/−2) lies 1.76 eV above the valence-band top and 0.03 eV below the conduction-band bottom. It takes more than one electron at once, but there the charge −1 lies 0.07 eV higher, so near that a negative U isn't shown.", "Counting from the valence-band top, the study from r²SCAN+rVV10's energies, in HSE06's gap of 1.8 eV, has (+2/0) at 1.21 eV. That puts (+2/0) 0.55 eV below HSE06's conduction-band bottom.", "At a charge of +2, it has 4 Al at 2.90 to 3.01 Å, where Sb had 4 Al at 2.67 Å. At a charge of 0, it has 3 Al at 2.86 Å, where Sb had 4 Al at 2.67 Å (of which 1 Al is now 4.39 Å away), and one Al atom has moved 1.8 Å away from the defect's site. At a charge of −2, it has 3 Al at 2.62 to 3.15 Å, where Sb had 4 Al at 2.67 Å (of which 1 Al is now 3.48 Å away), and lies 1.6 Å off the site, and one Al atom has moved 1.4 Å off its site.", "The defect's own relaxation in DD-RSH-CAM gained 0.00 eV at +2, 0.00 eV at +1, 0.01 eV at 0, 0.01 eV at −1, 0.05 eV at −2, 0.01 eV at −3 and 0.01 eV at −4.", "The following capture's numbers are only for information, and aren't settled, since one of its two states isn't counted as stable. At a charge of 0 the defect can capture a hole from the valence-band top, which frees 1.13 eV. The atoms then rearrange, by 8.7 amu^½ Å in mass-weighted distance, and give 0.27 eV to phonons, so the emission peaks at 0.86 eV. An atom moves by 1.5 Å or more, even to the nearest copy of the final structure. By the forces that set off that motion, the phonons' mean energy is 24 meV, and so the Huang–Rhys factor is 11. That makes the band 0.19 eV wide at half its height in the cold, and 0.29 eV at 300 K. The two states' parabolas cross 0.70 eV up, which is the classical barrier to capture without light. Any error in DD-RSH-CAM's gap passes into these energies. This capture is at the level (+1/0), 1.13 eV above the valence-band top and 0.66 eV below the conduction-band bottom. That isn't among the levels above, since the state at a charge of +1 misses being stable by 0.05 eV where it comes nearest. In that state, with one unpaired electron and 41% of the atoms' spin on two Al and one I, it has 4 Al at 2.89 to 2.96 Å, where Sb had 4 Al at 2.67 Å.", "That near the conduction-band bottom, and at so high a charge, (0/−2) may not lie in the gap at all, given the error of the correction for the cell's size."]}, "run_times": ["HSE06 single point, with a search for lower states, in our DFT code, 2 runs (54 atoms): 125 to 210 s each on 8 vCPUs (AMD EPYC).", "HSE06 relaxation, with a search for lower states, in our DFT code, 9 runs (54 atoms): 87 to 1,323 s each on 8 vCPUs (AMD EPYC, Intel Xeon).", "HSE06 band edges of the host in our DFT code (2 atoms): 5 s on 16 vCPUs (AMD EPYC).", "DD-RSH-CAM single point, with a search for lower states, in our DFT code, 2 runs (54 atoms): 146 to 315 s each on 8 vCPUs (AMD EPYC, Intel Xeon).", "DD-RSH-CAM relaxation, with a search for lower states, in our DFT code, 9 runs (54 atoms): 109 to 1,903 s each on 8 vCPUs (AMD EPYC, Intel Xeon).", "DD-RSH-CAM band edges of the host in our DFT code (2 atoms): 6 s on 16 vCPUs (AMD EPYC).", "HSE06 single point of a reference in our DFT code, 2 runs (2 to 4 atoms): 17 to 18 s each on 8 vCPUs (AMD EPYC).", "r²SCAN+rVV10 single point, with a search for lower states, in our DFT code, 3 runs (54 atoms): 45 to 102 s each on 8 vCPUs (AMD EPYC, Intel Xeon).", "r²SCAN+rVV10 single point of a reference in our DFT code, 2 runs (2 to 4 atoms): 7 to 18 s each on 8 vCPUs (Intel Xeon).", "G₀W₀ of the host in our DFT code (2 atoms): 7 s on 16 vCPUs (AMD EPYC).", "G₀W₀ of a doped supercell in our DFT code, 2 runs (54 atoms): 83 to 156 s each on 16 vCPUs (AMD EPYC, Intel Xeon)."]}